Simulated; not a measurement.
{"formula": "K3AgSn3Se8", "space_group": "P4/nbm", "property": "relaxed structure and formation energy", "method": {"name": "r²SCAN+rVV10", "program": "dft"}, "notes": ["A learned potential took the relaxation's first steps, and DFT finished it. No distortion of lower symmetry was looked for, except any that an order of spins or orbitals brings, so the crystal may be unstable against one.", "The values with spin–orbit coupling rest on a further run, with no atom moved. All the others leave it out.", "The hull is built from a list of measured and predicted phases of these elements, in the same method. Most of those were relaxed by a learned potential and then loosely by DFT, which in a few left the potential's cell as it was.", "In our tests the cohesive energies of 22 transition metals missed by 0.4 eV per atom on average, and a compound carries its elements' errors in proportion.", "A label such as K1 counts that element's sites, in the structure's order.", "The formation energy is relative to bcc K, fcc Ag, grey Sn and trigonal Se.", "Our list of phases has no other structure of this formula, so none was compared.", "r²SCAN+rVV10 puts Cu's and Ag's filled d levels too high, so such a compound's gap is typically 0.6 to 1.1 eV too narrow, and can close."], "values": {"formation_energy_eV_per_atom": -0.794, "energy_above_hull_meV_per_atom": 1, "cohesive_energy_eV_per_atom": 3.32, "band_gap_eV": 1.46, "gap_is_direct": false, "least_direct_gap_eV": 1.49, "density_g_per_cm3": 4.6, "volume_Å3_per_atom": 29.19, "magnetic_order": "none", "formation_energy_with_spin_orbit_eV_per_atom": -0.792, "band_gap_with_spin_orbit_eV": 1.4, "least_direct_gap_with_spin_orbit_eV": 1.42, "dimensions_of_bonding": 3, "is_polar": false, "nearest_neighbours_Å": {"Sn–Se": 2.5, "Ag–Se": 2.77, "K–Se": 3.31}, "neighbours": {"K1": "8 Se at 3.48 Å", "K2": "8 Se (4 at 3.31 and 4 at 3.46 Å)", "Ag": "4 Se at 2.77 Å and 2 Sn at 3.23 Å [AgSe₄ tetrahedron, angles 97 to 116°]", "Sn1": "4 Se at 2.55 Å [SnSe₄ tetrahedron, angles 97 to 116°]", "Sn2": "4 Se (2 at 2.50 and 2 at 2.64 Å) and 1 Ag at 3.23 Å [SnSe₄ tetrahedron, angles 93 to 113°]", "Se1": "1 Sn at 2.50 Å, 1 Ag at 2.77 Å (Sn–Se–Ag 75°) and 4 K (2 at 3.46 and 2 at 3.48 Å)", "Se2": "2 Sn at 2.55 and 2.64 Å (85° apart) and 2 K at 3.31 Å"}, "shortest_distances_of_other_pairs_Å": {"Sn–Sn": 3.5, "K–K": 3.64}, "lowest_mixture_of_other_formulas": [{"formula": "K2Sn2Se5", "space_group": "C2/c", "share_of_atoms": 0.6, "formation_energy_eV_per_atom": -0.865, "structure_is_from": "the Materials Project"}, {"formula": "KAgSnSe3", "space_group": "P4cc", "share_of_atoms": 0.4, "formation_energy_eV_per_atom": -0.692, "structure_is_from": "the Materials Project"}], "energy_above_that_mixture_meV_per_atom": 1}, "measured": ["Measured: band gap 1.8 eV.", "Measured: density 4.592 g/cm³ (tetragonal, single crystal, calculated from X-ray cell)."], "structure": {"origin_choice": 2, "cell": {"a": 8.066, "c": 13.462}, "sites": [["K", "2a", 0.25, 0.25, 0], ["K", "4g", 0.25, 0.25, 0.2707], ["Ag", "2c", 0.75, 0.25, 0], ["Sn", "2d", 0.75, 0.25, 0.5], ["Sn", "4h", 0.75, 0.25, 0.2397], ["Se", "8m", 0.0682, 0.9318, 0.1365], ["Se", "8m", 0.0826, 0.9174, 0.6252]], "relaxed_in": "r²SCAN+rVV10", "before_relaxation": {"source": "a calculated one from the Materials Project", "space_group": "P4/nbm", "origin_choice": 2, "cell": {"a": 8.315, "c": 13.682}, "sites": [["K", "2a", 0.25, 0.25, 0], ["K", "4g", 0.25, 0.25, 0.274], ["Ag", "2c", 0.75, 0.25, 0], ["Sn", "2d", 0.75, 0.25, 0.5], ["Sn", "4h", 0.75, 0.25, 0.2408], ["Se", "8m", 0.0717, 0.9283, 0.1381], ["Se", "8m", 0.0855, 0.9145, 0.6256]]}}, "notes_on_the_results": {"notes": ["Through its 4 Se, Ag shares edges with 2 Sn. Through its 4 Se, Sn1 shares edges with 2 Sn. Through its 4 Se, Sn2 shares edges with 1 Ag and 1 Sn. That count leaves out K.", "The relaxed crystal is itself among the listed phases, one from the Materials Project, and the Materials Project or the COD lists a sample in its space group.", "No moments survive from a start with parallel spins.", "The band gap is indirect, from a point near k = (0.11, 0.1, 0.5) to Γ. At their nearest, the two edges' k-points lie 0.26 Å⁻¹ apart. The least direct gap lies at Γ. Here k is in the reciprocal axes of the conventional cell."], "on_the_method": {"known_error": "On compounds with a large volume per atom in our tests, it missed measured formation enthalpies by 0.06 eV per atom and volumes by 1.7% on average. Its competing phases and elements may have used any of our builds. Put on one zero, their energies agreed within 0.13 meV per atom in nine of ten, but about one magnetic run in fifty ended in another state."}}, "run_times": {"relaxation_and_ground_state": ["r²SCAN+rVV10 single point, 3 runs (30 atoms): from 20 s (8 k-points) to 36 s (75 k-points) on 4 vCPUs, summing to 85 s.", "r²SCAN+rVV10 relaxation (30 atoms, 18 k-points, 7 steps): 76 s on 4 vCPUs (Intel Xeon Platinum 8488C).", "r²SCAN+rVV10 single point with band energies, 4 runs (30 atoms, 18 k-points): from 66 s (bands at 47 k-points) to 94 s (bands at 42 k-points) on 4 vCPUs, summing to 5.1 min.", "r²SCAN+rVV10+SOC single point with band energies (30 atoms, 8 k-points, bands at 11 k-points): 4 s on one H100 GPU.", "Together these used 31 vCPU-minutes and 4 s of an H100."]}}